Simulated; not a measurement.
{"formula": "KLiTlF5", "space_group": "C2/c", "property": "effective masses", "method": {"name": "r²SCAN without spin–orbit coupling or phonons, as the bare bands' conductivity masses, averaged over each edge's carriers at 300 K", "program": "The DFT code and BoltzTraP2 26.3.1", "known_error": "We have no test on bands as narrow as its holes', whose masses depend strongly on the functional, and whose real carriers often hop as small polarons, while in our tests the electrons' masses of 12 semiconductors were 8% off HSE06's."}, "notes": ["A carrier's mass is the harmonic mean over directions.", "The distance to the next band is the least at one k-point, among the states within 0.1 eV of the edge.", "Spin–orbit coupling on its heavy atoms can change the masses markedly.", "Values are capped at 50 mₑ. A heavier mass is only rough, and the interpolation's noise can make it far too light.", "The remaining notes are on the crystal's structure and ground state.", "The gap of a halide in r²SCAN is typically 25 to 35% too narrow, by our tests."], "values": {"electron_mass_mₑ": 0.94, "electron_masses_by_direction_mₑ": {"at 2° from c": 0.79, "at 2° from the normal to the bc plane": 1.0, "along b": 1.1}, "electron_density_of_states_mass_mₑ": 0.92, "effective_density_of_conduction_states_at_300_K_per_cm3": 2.2e+19, "conduction_bottom_at": "Γ", "distance_to_the_next_conduction_band_eV": 1.48, "hole_mass_mₑ": 9.9, "hole_masses_by_direction_mₑ": {"at 2° from the normal to the bc plane": 5.6, "along b": 9.6, "at 2° from c": "over 50"}, "hole_density_of_states_mass_mₑ": 16, "effective_density_of_valence_states_at_300_K_per_cm3": 1.6e+21, "valence_top_at": "Γ", "distance_to_the_next_valence_band_eV": 0.0}, "structure": {"cell": {"a": 7.184, "b": 9.841, "c": 8.089, "beta": 113.48}, "sites": [["K", "4e", 0, 0.3445, 0.25], ["Li", "4e", 0, 0.6899, 0.25], ["Tl", "4a", 0, 0, 0], ["F", "4e", 0, 0.085, 0.25], ["F", "8f", 0.1016, 0.1982, 0.6165], ["F", "8f", 0.1904, 0.4325, 0.9113]], "relaxed_in": "r²SCAN", "starting_structure": "a calculated one from the Alexandria database"}, "ground_state": {"method": "r²SCAN", "program": "dft", "energy_above_hull_meV_per_atom": 37, "magnetic_order": "none"}, "notes_on_the_results": {"notes": ["Holes, whose edge lies at Γ: 5.62 mₑ at 2° from the normal to the bc plane, 9.55 along b and 53 at 2° from c, with a harmonic mean of 9.95. Their density-of-states mass, with all bands and valleys, is 16.1 mₑ. At the edge's own wavevector, the next band lies 0.10 eV lower. Among the states within 0.1 eV of the edge, that vertical distance falls to zero."]}, "run_times": {"this_property": ["r²SCAN single point with band energies, 5 runs (16 atoms, 45 k-points): from 7 s (bands at 169 k-points) to 26 s (bands at 320 k-points) on 16 vCPUs, summing to 64 s.", "BoltzTraP2, band interpolation and Boltzmann transport (16 atoms, 5 bands, 500 irreducible k-points): 5 s on 4 vCPUs (AMD EPYC).", "Together these used 17 vCPU-minutes."]}}